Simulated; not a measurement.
{"formula": "Ba4SrAu5", "space_group": "P4/mmm", "property": "relaxed structure and formation energy", "method": {"name": "r²SCAN", "program": "our DFT code", "known_error": "On alloys and other crystals with few anions or none in our tests, it missed measured formation enthalpies by 0.05 eV per atom and volumes by 1.5% on average. Its competing phases and elements may have used any of our builds. Put on one zero, their energies agreed within 0.13 meV per atom in nine of ten, but about one magnetic run in fifty ended in another state."}, "notes": ["A learned potential took the relaxation's first steps, and DFT finished it. No distortion of lower symmetry was looked for, except any that an order of spins or orbitals brings, so the crystal may be unstable against one.", "The values with spin–orbit coupling rest on a further run, with no atom moved. All the others leave it out. In our tests on six compounds, our DFT code and VASP differed by 0.01 eV per atom on average in the coupling's effect on the formation energy.", "The hull is built from a list of measured and predicted phases of these elements, in the same method. Most of those were relaxed by a learned potential and then loosely by DFT, which in a few left the potential's cell as it was.", "In our tests the cohesive energies of 22 transition metals missed by 0.4 eV per atom on average, and a compound carries its elements' errors in proportion.", "The states at the Fermi level are averaged over about 0.1 eV.", "A label such as Ba1 counts that element's sites, in the structure's order.", "The formation energy is relative to bcc Ba, fcc Sr (ferromagnetic in r²SCAN, unlike the real metal; the moments lower that metal by about 8 meV per Sr atom) and fcc Au.", "Our list of phases has no other structure of this formula, so none was compared."], "structure": {"cell": {"a": 3.955, "c": 19.712}, "sites": [["Ba", "2g", 0, 0, 0.1948], ["Ba", "2g", 0, 0, 0.3983], ["Sr", "1a", 0, 0, 0], ["Au", "1d", 0.5, 0.5, 0.5], ["Au", "2h", 0.5, 0.5, 0.0897], ["Au", "2h", 0.5, 0.5, 0.2968]], "relaxed_in": "r²SCAN", "before_relaxation": {"source": "a calculated one from the Alexandria database", "space_group": "P4/mmm", "cell": {"a": 4.013, "c": 19.87}, "sites": [["Ba", "2g", 0, 0, 0.1948], ["Ba", "2g", 0, 0, 0.3982], ["Sr", "1a", 0, 0, 0], ["Au", "1d", 0.5, 0.5, 0.5], ["Au", "2h", 0.5, 0.5, 0.0892], ["Au", "2h", 0.5, 0.5, 0.2965]]}}, "values": {"formation_energy_eV_per_atom": -0.76, "energy_above_hull_meV_per_atom": 35, "cohesive_energy_eV_per_atom": 3.47, "band_gap_eV": 0.0, "states_at_fermi_level_per_eV_per_atom": 0.78, "unenhanced_sommerfeld_coefficient_mJ_per_K2_per_mol_of_atoms": 1.83, "density_g_per_cm3": 8.73, "volume_Å3_per_atom": 30.84, "magnetic_order": "none", "formation_energy_with_spin_orbit_eV_per_atom": -0.749, "band_gap_with_spin_orbit_eV": 0.0, "states_at_fermi_level_with_spin_orbit_per_eV_per_atom": 0.75, "dimensions_of_bonding": 3, "is_polar": false, "nearest_neighbours_Å": {"Sr–Au": 3.31, "Ba–Au": 3.44}, "neighbours": {"Ba1": "8 Au (4 at 3.44 and 4 at 3.48 Å), 1 Sr at 3.84 Å and 5 Ba (4 at 3.96 and 1 at 4.01 Å)", "Ba2": "8 Au at 3.44 Å and 6 Ba (4 at 3.96 and 2 at 4.01 Å)", "Sr": "8 Au at 3.31 Å and 2 Ba at 3.84 Å", "Au1": "8 Ba at 3.44 Å", "Au2": "4 Sr at 3.31 Å, 4 Ba at 3.48 Å and 1 Au at 3.54 Å", "Au3": "8 Ba at 3.44 Å"}, "shortest_distances_of_other_pairs_Å": {"Sr–Sr": 3.96}, "lowest_mixture_of_other_formulas": [{"formula": "BaAu", "space_group": "Pnma", "share_of_atoms": 0.8, "formation_energy_eV_per_atom": -0.789, "structure_is_from": "the Materials Project"}, {"formula": "SrAu", "space_group": "P2_1/m", "share_of_atoms": 0.2, "formation_energy_eV_per_atom": -0.822, "structure_is_from": "the Materials Project"}], "energy_above_that_mixture_meV_per_atom": 35}, "notes_on_the_results": {"notes": ["No lower state came from starting with parallel or opposed spins."]}, "run_times": {"relaxation_and_ground_state": ["The learned potential PET-MAD, first guess at the structure, which DFT may not use (10 atoms): 22 s on 4 vCPUs (Intel Xeon).", "Our DFT code, r²SCAN single point, 11 runs (10 atoms): from 10 s (100 k-points, light settings) to 26 s (100 k-points, spin-polarised, light settings) on 4 vCPUs (AMD EPYC), summing to 3.4 min.", "Our DFT code, r²SCAN single point, 2 runs (20 atoms, spin-polarised, light settings): 10 s (50 k-points) and 11 s (81 k-points) on 16 vCPUs (AMD EPYC).", "Our DFT code, r²SCAN relaxation (10 atoms, 128 k-points, 4 steps): 10 s on 16 vCPUs (AMD EPYC).", "Our DFT code, r²SCAN single point with band energies (10 atoms, 144 k-points, bands at 96 k-points): 14 s on 16 vCPUs (AMD EPYC).", "Our DFT code, r²SCAN single point with density of states (10 atoms, 98 k-points, 784-point k-mesh for the density of states): 12 s on 16 vCPUs (AMD EPYC).", "Our DFT code, r²SCAN+SOC single point with density of states (10 atoms, 98 k-points, 784-point k-mesh for the density of states): 40 s on 16 vCPUs (AMD EPYC).", "Together these used 41 vCPU-minutes."]}}